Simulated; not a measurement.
{"formula": "CdTi(PO4)2", "space_group": "C2/m", "property": "electric field gradients and quadrupole couplings", "method": {"name": "r²SCAN", "program": "dft", "known_error": "In our tests on 74 crystals, 83 quadrupole couplings of various elements lay typically 10% from the measured ones, and within 25% four times in five, though small ones can be far off."}, "notes": ["The gradients are for atoms at rest. Vzz is the tensor's principal value of largest size. A coupling is the size of eQVzz/h, for the isotope's tabulated quadrupole moment Q (Stone, IAEA, INDC(NDS)-0833, 2021). A site's number counts its element's sites in the structure's order.", "The remaining notes are on the crystal's structure and ground state.", "The gap in r²SCAN is typically 20 to 30% too narrow, by our tests."], "structure": {"cell": {"a": 8.04, "b": 5.263, "c": 6.865, "beta": 91.92}, "sites": [["Cd", "2a", 0, 0, 0], ["Ti", "2c", 0, 0, 0.5], ["P", "4i", 0.3482, 0, 0.2696], ["O", "4i", 0.2264, 0, 0.4374], ["O", "4i", 0.2645, 0, 0.0708], ["O", "8j", 0.0396, 0.2599, 0.706]], "relaxed_in": "r²SCAN", "starting_structure": "a calculated one from the Alexandria database"}, "values": {"sites": {"Cd": {"Vzz_1e21_V_per_m2": -16.3, "asymmetry": 0.51}, "Ti": {"Vzz_1e21_V_per_m2": -5.63, "asymmetry": 0.19, "Vzz_axis": "towards a neighbouring O", "isotope": "49Ti", "quadrupole_coupling_size_MHz": 33.6, "highest_NQR_line_MHz": 7.18}, "P": {"Vzz_1e21_V_per_m2": -2.72, "asymmetry": 0.22}, "O1": {"Vzz_1e21_V_per_m2": 9.1, "asymmetry": 0.15, "isotope": "17O", "quadrupole_coupling_size_MHz": 5.63, "highest_NQR_line_MHz": 1.68}, "O2": {"Vzz_1e21_V_per_m2": 8.97, "asymmetry": 0.63, "isotope": "17O", "quadrupole_coupling_size_MHz": 5.55, "highest_NQR_line_MHz": 1.56}, "O3": {"Vzz_1e21_V_per_m2": 9.03, "asymmetry": 0.5, "isotope": "17O", "quadrupole_coupling_size_MHz": 5.59, "highest_NQR_line_MHz": 1.61}}}, "ground_state": {"method": "r²SCAN", "program": "dft", "energy_above_hull_meV_per_atom": 5, "magnetic_order": "none"}, "run_times": {"this_property": ["r²SCAN single point with electric field gradients (12 atoms, 288 k-points): 12 s on 4 vCPUs (Intel Xeon)."]}}